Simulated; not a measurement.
{"formula": "RaSr2As2", "space_group": "P-3m1", "property": "refractive index and optical absorption", "method": {"name": "r²SCAN+rVV10 by independent particles, moved to HSE06's gap, without excitons, local fields, phonons or spin–orbit coupling", "program": "dft", "known_error": "In our tests on 54 crystals with direct gaps over 1.2 eV, it missed the refractive index measured below the gap by 3% on average, while Abbe numbers were about a quarter too high, and absorption near the edge was often only half the measured."}, "notes": ["The onsets share the error of HSE06's gap. In our tests on 150 semiconductors to which it gave 1 to 4 eV, HSE06 missed the measured gap by 0.3 eV on average, and was up to about 1 eV too narrow in ionic ones.", "The remaining notes are on the crystal's structure and ground state.", "Nearly all the compounds of Ra from which the hull is built are copies of like elements' compounds, so a missing competing phase is likelier than usual.", "The gap in r²SCAN+rVV10 is typically 20 to 30% too narrow, by our tests."], "caution": "Some of these results are doubtful; see the notes after them.", "structure": {"cell": {"a": 5.133, "c": 8.185}, "sites": [["Ra", "1a", 0, 0, 0], ["Sr", "2d", "1/3", "2/3", 0.3555], ["As", "2d", "1/3", "2/3", 0.7503]], "relaxed_in": "r²SCAN+rVV10", "starting_structure": "a guess, made by putting other elements into another crystal's structure, with its cell estimated from like compounds, by learned potentials and a fit to DFT's volumes"}, "values": {"refractive_index_at_long_wavelengths": 2.56, "electronic_permittivity": 6.56, "refractive_index_at_589_nm": 3.11, "refractive_index_at_589_nm_by_polarisation": {"across c": 3.11, "along c": 3.12}, "birefringence_at_long_wavelengths": 0.058, "birefringence_at_589_nm": 0.019, "abbe_number": null, "onset_of_direct_absorption_at_1_per_μm_eV": 2.06, "onset_above_band_gap_eV": 0.09, "onset_of_direct_absorption_at_10_per_μm_eV": 2.49, "direct_absorption_at_589_nm_per_μm": 2.2, "efficiency_of_an_ideal_solar_cell_0.5_μm_thick_by_direct_absorption_percent": 20.1}, "ground_state": {"method": "r²SCAN+rVV10", "program": "dft", "energy_above_hull_meV_per_atom": 0, "magnetic_order": "none"}, "notes_on_the_results": {"notes": ["Every transition is moved up by 0.34 eV, which makes the least direct gap 2.05 eV, as in HSE06. The band gap in HSE06 is 1.97 eV, and without phonons nothing is absorbed between the two.", "The transition across r²SCAN+rVV10's least direct gap, at M, is weak: its Kane energy 2|p|²/m is 0.70 eV, as a mean over polarisations (1.0 across c and 0.00 along c). The first transition at that point whose mean Kane energy is 1 eV or more lies 1.00 eV higher.", "Some polarisation reaches 1 per μm at 2.05 eV, and at 2.22 eV all of them do, a spread of 0.17 eV. By axis, it is first reached at 2.05 eV across c and 2.22 eV along c.", "Up to 9 eV, the mean ε₂, smoothed by 0.1 eV, has peaks of 9.5 at 3.5 eV, 8.9 at 4.3 eV and 6.2 at 6.4 eV.", "Light of 589 nm lies above the direct gap, so the index there is the real part of a complex one, which we haven't tested and which can change fast with the wavelength. The mean index rises by 0.4525 from 656 to 486 nm, for an Abbe number of 4.7, which doesn't count, since the crystal absorbs at or near those wavelengths.", "Sunlight (AM1.5G) offers 15.3 mA/cm² above the band gap of 1.97 eV, of which a film 500 nm thick on a mirror, with no reflection at its front, absorbs 13.1 by direct transitions. With only the radiative loss of a perfect absorber with that gap, a film's efficiency would be 20.1%."]}, "run_times": {"this_property": ["HSE06 single point with band energies (5 atoms, 75 k-points, bands at 6 k-points): 35 s on 16 vCPUs (Intel Xeon).", "r²SCAN+rVV10 single point with independent-particle optics, 2 runs (5 atoms, 144 k-points): 27 s (1 k-point for the optics, 27 empty bands) and 5.1 min (48 empty bands, k·p interpolation between the k-points) on 4 vCPUs (Intel Xeon).", "Together these used 31 vCPU-minutes."]}}